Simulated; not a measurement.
{"formula": "Sr4CrTaO8", "space_group": "Cmmm", "property": "magnetic ground state among collinear orders", "method": {"name": "r²SCAN+U (U = 1 eV on Cr)", "program": "dft", "known_error": "On oxides and halides with a U in our tests, it told rightly whether a magnet has a net moment or is an antiferromagnet in 158 of 184, missed measured ordered moments by 0.3 μB on average, and gave an order to 10 of 11 that really have none. Its competing phases and elements may have used one too. Put on one zero, their energies agreed within 0.13 meV per atom in nine of ten, but about one magnetic run in fifty ended in another state."}, "notes": ["The moments are spins alone, and a site's is that within a sphere whose radius is about 0.4 of its atom's shortest bond.", "The values with spin–orbit coupling rest on a further run, with no atom moved and the spins started along c. All the others leave it out.", "In our tests on oxides, the gap in r²SCAN with a U missed measured ones by 0.5 eV on average, and was about as often too wide as too narrow."], "caution": "Some of these results are doubtful; see the notes after them.", "structure": {"cell": {"a": 5.545, "b": 12.671, "c": 5.537}, "sites": [["Sr", "4i", 0, 0.3515, 0], ["Sr", "4j", 0, 0.145, 0.5], ["Cr", "2a", 0, 0, 0], ["Ta", "2c", 0.5, 0, 0.5], ["O", "4i", 0, 0.1602, 0], ["O", "4j", 0, 0.3404, 0.5], ["O", "8o", 0.2501, 0, 0.2513]], "relaxed_in": "r²SCAN+U (U = 1 eV on Cr)", "starting_structure": "a guess, made by putting other elements into another crystal's structure, and relaxing or resizing it with learned potentials"}, "values": {"magnetic_order": "antiferromagnetic", "kind_of_order_is_decided_in_this_method": true, "net_moment_μB_per_formula_unit": 0.0, "site_moments_μB": {"Cr": [2.37, -2.37]}, "with_spin_orbit": {"sizes_of_spin_moments_μB": {"Cr": 2.37}}, "without_it_on_the_same_k_points": {"sizes_of_spin_moments_μB": {"Cr": 2.37}}, "list_of_orders": [{"order": "the ground state's order (spins opposed in all of the Cr–Cr pairs at 5.54 Å and half at 6.92 Å)", "energy_meV_per_magnetic_atom": -13.9}, {"order": "spins opposed in half of the Cr–Cr pairs at 5.54 Å and all at 6.92 Å", "energy_meV_per_magnetic_atom": -8.7}, {"order": "spins opposed in half of the Cr–Cr pairs at 5.54 Å and half at 6.92 Å", "energy_meV_per_magnetic_atom": -8.3}, {"order": "spins opposed in half of the Cr–Cr pairs at 5.54 Å and none at 6.92 Å", "energy_meV_per_magnetic_atom": -8.3}, {"order": "parallel spins", "energy_meV_per_magnetic_atom": 0}]}, "ground_state": {"method": "r²SCAN+U", "program": "dft", "energy_above_hull_meV_per_atom": 0}, "notes_on_the_results": {"notes": ["By their coarse meshes of k-points, the list's energies can be several meV off.", "Spins are opposed in all of the Cr–Cr pairs at 5.54 Å and in half at 6.92 Å. The spins form alternating (111) layers, 3.7 Å apart.", "This is the lowest state found from seven collinear starts. The list's distances and energies, per Cr, are from rougher runs with fewer k-points, on the structure relaxed from parallel spins. With the full k-points, and relaxed only where that promised a gain, this state lies 13.8 meV per Cr below parallel spins. Relaxing this order promised next to no gain, so its structure is the one to which the parallel start relaxed. The list leaves out further states, from −0.5 up."]}}